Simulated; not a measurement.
{"formula": "YCd4O(BO3)3", "space_group": "Cm", "property": "relaxed structure and ground state", "method": {"name": "RPBE", "program": "dft", "in_general": "The crystal is relaxed with density functional theory in a plane-wave PAW code, using RPBE, a GGA functional, with spin. DFT starts from a learned potential's guess (PET-MAD or PET-OMat) where that lies near the starting structure, and from the starting structure too where the guess goes far. A few collinear magnetic orders are tried wherever a moment survives, and the relaxation keeps the starting symmetry unless such an order lowers it. All this is at 0 K, for perfectly ordered crystals, without zero-point energy, spin–orbit coupling, a Hubbard U or long-range dispersion forces."}, "structure": {"cell": {"a": 8.126, "b": 16.187, "c": 3.564, "beta": 100.75}, "sites": [["Y", "2a", 0.0057, 0, 0.0071], ["Cd", "4b", 0.1455, 0.3884, 0.325], ["Cd", "4b", 0.2673, 0.1823, 0.6449], ["B", "2a", 0.3724, 0, 0.7017], ["B", "4b", 0.4506, 0.3029, 0.0808], ["O", "2a", 0.1984, 0, 0.6048], ["O", "2a", 0.8319, 0, 0.4278], ["O", "4b", 0.0851, 0.142, 0.0885], ["O", "4b", 0.2917, 0.3238, 0.8799], ["O", "4b", 0.4586, 0.0749, 0.7501], ["O", "4b", 0.4709, 0.2289, 0.2786]], "relaxed_in": "RPBE", "starting_structure": "a measured one from the Crystallography Open Database", "before_relaxation": {"space_group": "Cm", "cell": {"a": 7.963, "b": 15.793, "c": 3.471, "beta": 100.09}, "sites": [["Y", "2a", 0, 0, 0], ["Cd", "4b", 0.1462, 0.388, 0.3361], ["Cd", "4b", 0.2625, 0.1785, 0.6401], ["B", "2a", 0.374, 0, 0.7052], ["B", "4b", 0.449, 0.302, 0.0752], ["O", "2a", 0.2026, 0, 0.5902], ["O", "2a", 0.8226, 0, 0.4242], ["O", "4b", 0.0844, 0.1422, 0.0782], ["O", "4b", 0.2881, 0.3209, 0.8862], ["O", "4b", 0.4615, 0.0763, 0.7642], ["O", "4b", 0.4723, 0.2302, 0.3012]]}}, "values": {"volume_Å3_per_atom": 12.79, "density_g_per_cm3": 5.27, "formation_energy_eV_per_atom": -1.889, "band_gap_eV": 1.97, "least_direct_gap_eV": 2.07, "magnetic_order": "none"}, "measured": ["Measured at an unlisted temperature: a = 7.963 Å, b = 15.793 Å, c = 3.471 Å and β = 100.09° (Zou et al., Journal of Materials Chemistry, 2012; COD 7208620). The relaxed volume is 7.2% larger. In the measured cell, the relaxed fractional coordinates put every atom within 0.08 Å of its measured place."], "notes_on_the_results": {"notes": ["Relaxed YCd₄O(BO₃)₃: space group Cm, 18 atoms in the primitive cell, 12.79 Å³ per atom, 5.27 g/cm³", "Neighbours: Y has 6 O at 2.24 to 2.40 Å [YO₆ octahedron, angles 77 to 104°]. Cd1 has 6 O at 2.34 to 2.41 Å [CdO₆ octahedron, angles 79 to 103°]. Cd2 has 7 O at 2.32 to 2.90 Å [1 more O at 3.00 Å]. B1 and B2 have 3 O at 1.38 to 1.41 Å. O1 has 1 B at 1.39 Å and 2 Y at 2.31 and 2.40 Å. O2 has 2 Y at 2.24 and 2.27 Å and 2 Cd at 2.34 Å. O3 has 1 B at 1.41 Å, 2 Cd at 2.34 and 2.45 Å and 1 Y at 2.39 Å. O4 and O5 have 1 B at 1.39 to 1.40 Å and 3 Cd at 2.32 to 2.43 Å. O6 has 1 B at 1.38 Å and 4 Cd at 2.36 to 2.90 Å. The shortest Cd–B distance is 2.75 Å, Y–Y 3.56 Å, Cd–Cd 3.56 Å and Y–Cd 3.79 Å.", "Formation energy: −1.889 eV per atom, from hcp Y (space group P6_3/mmc), hcp Cd (space group P6_3/mmc), α-rhombohedral B (space group R-3m) and O₂ molecules.", "Magnetism: no moments survive from a start with parallel spins.", "Band gap (RPBE): 1.97 eV, indirect, from a point near k = (0.31, 1, −0.08) to Γ. The least direct gap is 2.07 eV, at Γ. Here k is in the reciprocal axes of the conventional cell."]}, "run_times": {"this_calculation": ["RPBE single point, 2 runs (18 atoms): 24 s (48 k-points, spin-polarised) and 33 s (180 k-points) on 4 vCPUs (Intel Xeon).", "RPBE relaxation (18 atoms, 48 k-points, 9 steps): 27 s on 4 vCPUs (Intel Xeon).", "RPBE single point with band energies (18 atoms, 48 k-points, bands at 95 k-points): 11 s on 16 vCPUs (Intel Xeon).", "RPBE single point with band energies, 2 runs (18 atoms, 48 k-points): 13 s (bands at 21 k-points) and 19 s (bands at 15 k-points) on 4 vCPUs (Intel Xeon).", "Together these used 11 vCPU-minutes."]}}